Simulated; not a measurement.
{"fragment": "SiH3CH3", "formula": "SiCH6", "covered_by": "CO*, 12 in the cell, or 9.7 a nm²", "face": "tetragonal MoSi₂(112)", "about": "Part of a network of reactions for the thermal atomic layer deposition of MoSi2 on itself. The slab was cut from the crystal at rev-vdW-DF2's lattice (a = 3.215, c = 7.867 Å), and is 8.3 Å thick, with its lowest 57% of atoms held and Si outermost. In rev-vdW-DF2 it had the lowest surface energy of 19 endings of 9 low-index faces that aren't polar, each in its smallest cell, at chemical potentials midway between those of the film's equilibria with its two neighbouring solids. In rev-vdW-DF2's tests of this slab with Cl, CO and an adatom, a finer k-mesh than the energies' moved an energy of adsorption by up to 0.02 eV (1.8%), a wider cell (where the site was the same) by 0.03 eV (2.3%), and more held layers by 0.09 eV (7.4%), where the percentages are of those energies' mean size. Its outer atoms shift off their symmetric places, in patterns that lie within 0.02 eV a cell of one another. The film is taken to be this form of the crystal, though it may grow in another, or be amorphous.", "method": "Plane-wave PAW DFT in our DFT code. rev-vdW-DF2 made the structures and vibrations, from starts that learned potentials proposed, and r²SCAN+rVV10, optB88-vdW and RPBE are single points on those structures. optB88-vdW is close kin to rev-vdW-DF2, so their agreement shows little. RPBE has no dispersion, so it binds large fragments too weakly, to the slab and to each other. A star marks what is adsorbed. Energies are electronic, with no zero-point energy unless they say so. PET-MAD ran with D3 dispersion. The slab is Mo24Si60, with its lowest 48 atoms held, in a cell of 1.24 nm² by 27.5 Å, with a dipole correction. Its k-mesh is 2×2 shifted for structures and 3×3 for energies, which are extrapolated from a Gaussian smearing of 0.2 eV. Each energy had a search for lower electronic states. rev-vdW-DF2's also tested for a magnet, and the other methods have spin only where it found one. In a bond or a structure the slab's atoms are marked (s) and the layer's (l), and z is from the slab's highest atom under the layer alone. Atoms count as bonded within 1.22 times the sum of their covalent radii plus 0.1 Å, and hollows of different stacking aren't told apart. Wavenumbers are with the slab held still, so by the reduced mass the stretch of a bond to one of its atoms is too low, by up to about half where that atom is much the lighter. The layer is held still too, so the stretch of a heavy atom's bond to one of its light atoms can be several times too low. The layer's copies are spectators, and whatever the equation names is added to them. Every structure has that same count, which stay whole on the slab but are arranged anew, and its energy is taken against the layer alone, as its own search arranged it, which needn't be the lowest way. What is added can squeeze the spectators into the rest of a small cell, which can cost more than on a wide face at this coverage. Only a metal atom that is added, bare or in a complex, may bond to spectators, and not if one of its ligands is their like. Any other bond to one counts as another species, and so as another step. Whether such a layer would form, or last at a process's temperature, isn't tested here.", "the_layer_alone_in_rev-vdW-DF2": {"copies_by_their_bonds": {"C to 2 Si": 5, "C to 1 Mo": 3, "C to 1 Mo and 1 Si": 2, "C to 2 Si; O to 1 Si": 1, "C to 1 Si": 1}, "it_rebuilds_the_face": "It moves atoms of the slab by up to about 1.7 Å."}, "known_errors": ["Against 9 binding energies of H, O and small molecules on Ru, Rh and Ir, derived from measurements, the mean absolute error was 0.33 eV (29% of the mean size) in rev-vdW-DF2, 0.49 (43%) in r²SCAN+rVV10, 0.33 (29%) in optB88-vdW and 0.29 (25%) in RPBE. In rev-vdW-DF2, all of them were too strong. RPBE's error is mostly that of NH₃ and two alkanes, which it binds too weakly or not at all. In rev-vdW-DF2, 7 differences between them of over 0.2 eV (0.61 on average) were 25% off, and 100% had the right sign. So rev-vdW-DF2 missed our pass mark (0.2 eV and 25%, with differences under 50% off and 85% right in sign). Trends between faces are barely tested. No measured case had a halogen, a precursor or a large ligand, or was on Mo or a compound.", "That check is of clean faces. Among spectators only two values were checked, water's binding among O on Ru and CO's barrier to burning among O on Rh (with 0.44 of a layer, against the measured 0.5), and the mean absolute error was 0.18 eV (20% of the mean size) in rev-vdW-DF2, 0.33 (37%) in r²SCAN+rVV10, 0.18 (21%) in optB88-vdW and 0.27 (30%) in RPBE. These are too few for a pass.", "A lower arrangement may exist. A fragment that is no step's reactant has seldom had such a start.", "Of 161 random states and tops on covered faces, a search twice as long from another seed found one lower by over 0.1 eV for 29 (18%), by 1.12 eV at most, and only a higher one for 25. It found one for 1 of the 2 that had none.", "In 14 random cases with no spin in the narrower cells, VASP's r²SCAN+rVV10 gave the saddles' heights over their two ends within 0.008 eV of this program's on average (1.0% of their mean size), and 0.04 eV at worst."], "search": "The learned potential PET-MAD relaxed 112 starts, and then 64 changes to the lowest. The starts brought the free molecule down onto the layer or into a hole in it, or took its poses from the clean face, so a lower form may lie behind a barrier. Some were set aside, as two spectators came within bonding distance (26 starts); one of the slab's atoms left its site (4 starts); a spectator rose out of contact with the slab (1 start). Another learned potential relaxed the lowest again. DFT relaxed 6 of the proposed structures.", "reaction": "SiH3CH3(g) → SiH3CH3*", "its_energy_eV": {"covered": {"rev-vdW-DF2": -0.49, "r²SCAN+rVV10": -0.54, "optB88-vdW": -0.59, "RPBE": 0.11, "range": "0.70 eV, 162% of their mean size (0.10 eV without RPBE)", "signs": "differ, but only by RPBE's"}, "clean": {"rev-vdW-DF2": -0.32, "r²SCAN+rVV10": -0.32, "optB88-vdW": -0.38, "RPBE": 0.14}}, "rise_from_the_clean_face_eV": {"rev-vdW-DF2": -0.18, "r²SCAN+rVV10": -0.22, "optB88-vdW": -0.21, "RPBE": -0.03, "range": "0.19 eV, 119% of their mean size (0.04 eV without RPBE)", "signs": "too near zero to tell"}, "in_rev-vdW-DF2": {"bonded": "no bond to the slab", "bonded_on_the_clean_face": "no bond to the slab", "bonds_to_the_slab_Å": "none, and the nearest contact is 1.92 Å", "own_bonds_Å": {"C1–H2": 1.1, "C1–H3": 1.1, "C1–H4": 1.1, "C1–Si5": 1.86, "Si5–H6": 1.49, "Si5–H7": 1.56, "Si5–H8": 1.49}, "bader_charge_e": 0.11, "bader_charges_e": {"C1": -0.74, "H2": 0.05, "H3": 0.04, "H4": 0.03, "Si5": 2.64, "H6": -0.64, "H7": -0.64, "H8": -0.62}, "work_function_eV": {"the_layer_alone": 5.95, "with_it": 5.29}, "wavenumbers_cm-1": "41 64 69 91 140 170 367 517 564 701 835 859 872 921 940 1246 1401 1407 1740 2181 2204 2954 3024 3055", "to_the_nearest_spectators_Å": ["H2–O(l) 2.73", "Si5–O(l) 3.18", "Si5–O(l) 3.50"], "structure_Å": "C1 0.00 0.00 4.03; H2 0.07 -1.03 3.66; H3 -0.90 0.47 3.60; H4 -0.12 -0.02 5.12; Si5 1.53 0.97 3.62; H6 1.48 2.37 4.14; H7 1.61 1.18 2.07; H8 2.82 0.32 3.95; O(l) -1.55 -1.42 1.50; O(l) 1.82 -1.44 1.57; O(l) -0.47 2.27 1.05"}, "doubts": ["Some of these results are doubtful; see the notes after them."], "notes_on_the_results": {"doubts": ["SiH3CH3*, with the layer, moves an atom of the slab by about 2.31 Å, so it doesn't simply lie on the face as that was cut.", "In rev-vdW-DF2 1 of 6 starts of SiH3CH3* didn't stay as they were. The lowest of those moved an atom of the surface by 2.7 Å, 0.72 eV below the given state, which may be short-lived."]}, "run_times": ["a search for a fragment's layers with the learned potential PET-MAD (128 atoms): 5,764 s on 16 vCPUs (AMD EPYC).", "anneals by molecular dynamics, and relaxations with a learned potential, and not DFT (108 atoms): 107 s on one shared H100.", "relaxations with a learned potential, and not DFT, 2 runs (108 to 116 atoms): 2 to 4 s each on one shared H100.", "rev-vdW-DF2 relaxation of a slab in our DFT code, 11 runs (108 to 116 atoms): 135 to 974 s each on 16 vCPUs (AMD EPYC, Intel Xeon).", "rev-vdW-DF2 single point on a slab in our DFT code, with a search for lower electronic states, 6 runs (108 to 116 atoms): 24 to 604 s each on 16 vCPUs (AMD EPYC, Intel Xeon).", "a search for a fragment's poses with the learned potential PET-MAD (92 atoms): 334 s on 16 vCPUs (AMD EPYC).", "a search for a fragment's poses among spectators with the learned potential PET-MAD (116 atoms): 1,423 s on 16 vCPUs (Intel Xeon).", "r²SCAN+rVV10 single point on a slab in our DFT code, with a search for lower electronic states, 3 runs (108 to 116 atoms): 128 to 299 s each on 16 vCPUs (AMD EPYC, Intel Xeon).", "optB88-vdW single point on a slab in our DFT code, with a search for lower electronic states, 3 runs (108 to 116 atoms): 70 to 219 s each on 16 vCPUs (AMD EPYC, Intel Xeon).", "RPBE single point on a slab in our DFT code, with a search for lower electronic states, 3 runs (108 to 116 atoms): 45 to 79 s each on 16 vCPUs (AMD EPYC, Intel Xeon).", "rev-vdW-DF2 force constants of an adsorbate by finite differences in our DFT code, 2 runs (116 atoms): 535 to 1,582 s each on 16 vCPUs (Intel Xeon)."]}